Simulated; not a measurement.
{"formula": "LaCuGeF", "space_group": "P4/nmm", "property": "optical response and colour of a metal", "method": {"name": "r²SCAN", "program": "dft", "known_error": "In our tests on 21 metals, its reflectance near 633 nm missed the measured one by 4 percentage points in the median, but by 19 to 28 in copper, TiN and AuAl₂, and in an earlier test by 38 in VN."}, "notes": ["The spectrum is that of independent particles, without local fields or spin–orbit coupling. The free electrons' damping isn't calculated, but taken as 0.1 eV. The transitions between bands are smeared by 0.1 eV, and their lifetimes, which would smooth peaks and dips, are left out.", "A reflectance is a flat surface's at normal incidence, and the colour is that of its mirror reflection in daylight. They and ε are means over polarisations. The film is free-standing and has that mean ε, and the sunlight is AM1.5G. The sphere is far smaller than the wavelength, and a value for a range is a mean over photon energy. The dip is the lowest clear local minimum from 390 to 750 nm, and its place is only rough.", "r²SCAN puts the filled d bands of Cu too high, so any transitions from them begin too low, in a true metal by some tenths of an eV. r²SCAN misplaces the f levels of La, so the transitions from or to them are unreliable.", "The lowest plasmon is taken as the first energy at which ε₁ rises through zero with an ε₂ under 2, or under 5 if that zero is sharp. The strongest peak of energy loss can lie far higher."], "structure": {"origin_choice": 2, "cell": {"a": 4.139, "c": 8.256}, "sites": [["La", "2c", 0.25, 0.25, 0.3101], ["Cu", "2a", 0.75, 0.25, 0], ["Ge", "2c", 0.25, 0.25, 0.8481], ["F", "2b", 0.75, 0.25, 0.5]], "relaxed_in": "r²SCAN", "starting_structure": "a calculated one from the Alexandria database"}, "values": {"unscreened_plasma_energy_of_free_electrons_eV": 3.44, "least_unscreened_plasma_energy_over_polarisations_eV": 0.53, "polarisation_of_plasmon_and_onset": "across c", "lowest_plasmon_eV": 1.31, "interband_onset_eV": null, "width_of_clear_window_above_plasmon_eV": 0.0, "reflectance_percent": {"450 nm": 41, "550 nm": 48, "633 nm": 38, "650 nm": 38}, "permittivity_at_633_nm": {"ε1": 14, "ε2": 8.5}, "dip_in_reflectance": {"wavelength_nm": 400, "reflectance_percent": 36}, "interband_ε2": {"0.5 eV": 9.1, "0.75 eV": 9.3, "1 eV": 4.4, "1.25 eV": 2.0, "1.5 eV": 1.7, "2 eV": 9.0, "3 eV": 10, "5 eV": 6.2}, "colour_CIELAB": {"L*": 74, "a*": -10, "b*": 4, "C*": 11}, "sunlight_absorbed_by_an_opaque_piece_percent": 57, "daylight_through_a_10_nm_film_percent": 26, "width_of_hyperbolic_range_eV": 0.92, "absorption_of_a_small_sphere_in_water_um2_per_um3": {"400 to 700 nm": 14, "700 to 1350 nm": 8.3}, "mean_interband_ε2_from_800_to_2500_nm": 5.2}, "ground_state": {"method": "r²SCAN", "program": "dft", "energy_above_hull_meV_per_atom": 61, "magnetic_order": "none"}, "notes_on_the_results": {"notes": ["The free electrons' plasma energy is 3.44 eV (4.2 across c and 0.5 along c). The plasmon is given for light polarised across c, where the crystal conducts best. With the transitions between bands, the lowest plasmon lies at 1.31 eV, where that polarisation's ε₁ rises through zero and ε₂, with the free electrons' part, is 2.2. With such a loss a zero counts only if its width is under a fifth of its energy, and this one's width is 0.14 eV, which depends on the assumed damping. By axis, the lowest plasmons are: 1.31 eV across c and none under 8 eV (a zero at 2.97 eV is too damped) along c.", "Up to 8 eV, the mean ε₂ of the transitions between bands has local peaks of 9.9 at 0.6 eV and 19 at 2.4 eV. For light polarised across c, the ε₂ of the transitions between bands is already over 1 at 0.3 eV, the lowest energy that is looked at, so no onset is given. It is over 1 at the plasmon, so no clear window, in which it would stay under 1, opens there.", "At 633 nm, depending on the polarisation, it reflects 36% across c and 42% along c, a contrast of 6 points.", "Between 0.5 and 5 eV, a small sphere of it in water absorbs with its most prominent peak at 1.22 eV, where its cross-section for each volume is 30 μm² per μm³ and ε is −3.0 + 2.9i for the polarisation that absorbs most. By 5 eV that cross-section has risen further, to 74. The sphere's plasmon needs ε₁ near −3.5 and a small ε₂.", "From 0.3 eV, the lowest energy that is looked at, to 1.22 eV the crystal is hyperbolic: ε₁ is negative for one polarisation and positive for another, and in both larger in size than ε₂. The loss matters least at 0.34 eV, where ε is −117 + 48i across c and 7.4 + 3.0i along c. Its upper end is set by the negative ε₁, and just beyond it ε is −2.6 + 2.8i across c."]}, "run_times": {"this_property": ["r²SCAN single point with independent-particle optics (8 atoms, 432 k-points, 118 bands, k·p interpolation between the k-points): 85 s on 4 vCPUs (Intel Xeon)."]}}